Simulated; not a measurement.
{"formula": "Gd2V2O7", "space_group": "C2", "property": "electronic permittivity and Born charges", "method": {"name": "HSE06 perturbation theory, with the ions held, on the structure from r²SCAN+U (U = 1 eV on V), in its magnetic order", "program": "dft", "known_error": "In our tests of HSE06 on 15 magnetic insulators, beside four in which it gave no value or didn't finish, the electronic permittivity was typically 6% from the measured one, and no crystal's mean error was much over 10%, except in two compounds of Eu, whose values were 20 and 51% too high."}, "notes": ["The indices and the reflectance, at normal incidence, hold well below the gap and above the vibrations, and the polarisability is by Clausius and Mossotti's relation. A single permittivity is a mean over directions, and the single index and the reflectance follow from the mean electronic permittivity. The principal indices are listed lowest first, and the birefringence is their spread.", "Tensors have x along a and y in the plane of a and b, and a Born tensor is that of the atom at its site's listed position, with a row for each direction of the field. An element's sites are numbered in the structure's order.", "The remaining notes are on the crystal's structure and ground state.", "The crystal's structure is within 0.1 Å of space group C2/m.", "In our tests on oxides, the gap in r²SCAN with a U missed measured ones by 0.5 eV on average, and was about as often too wide as too narrow.", "r²SCAN+U can choose the wrong magnetic order, or give one to a crystal that really has none.", "With a U, an order of the d orbitals can distort a crystal far more than it really does."], "caution": "Some of these results are doubtful; see the notes after them.", "values": {"electronic_permittivity": 4.34, "refractive_index": 2.08, "principal_refractive_indices": [1.961, 2.087, 2.199], "birefringence": 0.238, "reflectance_below_the_gap": 0.124, "electronic_polarisability_Å3_per_formula_unit": 20.6, "electronic_permittivity_tensor": [[4.83, 0, -0.01], [0, 3.85, 0], [-0.01, 0, 4.35]], "born_charges_e": [{"site": "Gd1", "mean": 4.39, "tensor": [[4.44, 0, 0.27], [0, 4.33, 0], [-0.02, 0, 4.39]]}, {"site": "Gd2", "mean": 4.24, "tensor": [[3.98, 0, 0.17], [0, 4.32, 0], [0.04, 0, 4.43]]}, {"site": "V", "mean": 5.16, "tensor": [[5.11, -0.85, 0.68], [-0.34, 4.08, 0.02], [0.73, 0.1, 6.28]]}, {"site": "O1", "mean": -2.0, "tensor": [[-4.18, 0, 0.9], [0, -0.95, 0], [0.69, 0, -0.86]]}, {"site": "O2", "mean": -2.88, "tensor": [[-2.74, -0.03, -1.98], [-0.06, -1.92, -0.01], [-1.51, 0.06, -4.0]]}, {"site": "O3", "mean": -2.81, "tensor": [[-2.19, 0.85, 0.53], [-0.12, -3.03, -1.53], [0.3, -1.75, -3.2]]}, {"site": "O4", "mean": -2.78, "tensor": [[-2.3, -0.1, 0.1], [0.34, -2.99, 1.47], [0.13, 1.61, -3.05]]}]}, "structure": {"cell": {"a": 6.91, "b": 9.417, "c": 5.131, "beta": 101.19}, "sites": [["Gd", "2a", 0, 0, 0], ["Gd", "2a", 0, 0.3843, 0], ["V", "4c", 0.236, 0.6909, 0.4077], ["O", "2b", 0, 0.6897, 0.5], ["O", "4c", 0.0931, 0.1941, 0.2782], ["O", "4c", 0.2339, 0.5359, 0.2084], ["O", "4c", 0.236, 0.8526, 0.2179]], "relaxed_in": "r²SCAN+U (U = 1 eV on V)", "starting_structure": "a calculated one from the Alexandria database"}, "ground_state": {"method": "r²SCAN+U", "program": "dft", "energy_above_hull_meV_per_atom": 114, "magnetic_order": "ferrimagnetic", "kind_of_order_is_decided_in_this_method": false}, "notes_on_the_results": {"notes": ["For one entry of the Born tensor of the site O1, r²SCAN+U gives 1.80 e and HSE06 gives −4.18 e. So large a difference is rare in our runs, and either calculation's Born charges may be far off, as may any figure that rests on them.", "Where the gap without exact exchange is narrow or closed, as it is here, HSE06's electronic permittivity can be far off.", "The structure's stability wasn't tested in HSE06. In r²SCAN+U a vibration at Γ is imaginary, at 200i cm⁻¹.", "The remaining notes are on the crystal's structure and ground state.", "The crystal's relaxation began in space group C2/m with 11 atoms in the primitive cell, and didn't keep that symmetry.", "Another structure of this formula, one from the Materials Project in space group Fd-3m, lies 53 meV per atom below the crystal.", "The magnetic order is undecided, since the lowest states are too close to rank with confidence.", "The gap depends on the order: in r²SCAN+U and on the same k-points, another state, with opposed spins and no net moment, has a gap that is 0.16 eV wider."]}, "run_times": {"this_property": ["HSE06 single point (11 atoms, 60 k-points, spin-polarised): 4.5 min on 16 vCPUs (AMD EPYC).", "HSE06 DFPT permittivity and Born charges with their ground state (11 atoms, 60 k-points, further k-points of its own for the field's response, spin-polarised): 7.5 min on 32 vCPUs (AMD EPYC).", "Together these used 5.2 vCPU-hours."]}}